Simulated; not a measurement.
{"material": "amorphous Al₅₉B₃₆Si₅ oxide", "family": "silicate glasses and oxynitrides", "design": {"base": "Al", "second": "Si", "second_percent": 5, "third": "B", "third_percent": 36, "fourth": null, "fourth_percent": 0, "nitrogen": 0}, "nominal_atomic_percent": {"Al": 23.37, "B": 14.26, "O": 60.4, "Si": 1.98}, "method": "The learned potential PET-MAD-S 1.6 cooled 6 melts of about 101 atoms (starting temperature 3400 to 3900 K) at 92 to 110 K/ps, with its pressure corrected to DFT's, to 45% of their starting temperature, and then to 300 K in a few ps. r²SCAN+rVV10 then relaxed each glass's atoms and volume at 0 K. Springs kept the hot anions from pairing. So fast a quench leaves more disorder than a real glass has, and the composition may really crystallise or unmix. VASP then calculated the cells in r²SCAN+rVV10 at one k-point, without spin. A cell counts as relaxed if no force is over 0.15 eV/Å. A learned potential proposes how the ions follow a strain or a field, and directions in which it slides are pinned. That can leave one cell's modulus a fifth too high. The moduli are Voigt's averages, an upper bound. Neighbours are counted within 1.32 times the cation's usual distance to its three nearest anions, and their means are over the cations. The mean bond length averages each kind of bond's median. The formation energy is from the elements' crystals and molecules, whose runs had their own cutoff and k-meshes, with no correction. The electrons' responses are plain r²SCAN's. The spectrum is of independent electrons on a finer mesh, with the empty bands raised by HSE06's shift. Tauc's line is fitted where α is 30,000 to 200,000 per cm, and no gap is given where it ends well below the cells' lowest transitions. The index is at 633 nm, from ε∞ in a finite field, with that spectrum's dispersion.", "check_against_measurements": {"summary": "Against measurements on dense films and bulk glasses of oxides and oxynitrides, this method's mean error, and its root-mean-square error in a change, were: density 1% low and 5% (45 cases); Young's modulus 18% low and 21% (29 cases); index 1% high and 3% (34 cases); dielectric constant κ 3% low and 37% (76 cases); Tauc gap 13% low and 23% (31 cases, and 1 with no value). Over amorphous materials of all sorts, they were 1% high and 2% for 50 bond lengths, and 1% high and 13% for 53 coordination numbers. No formation energy or thermal conductivity was compared.", "properties": {"density": {"bar": "met", "least_change_taken_as_resolved": "12%"}, "Young's modulus": {"bar": "missed, with an error in a change of 21% (23% among films), against a bar of 11% and 64% for predicting no change", "least_change_taken_as_resolved": "26%"}, "refractive index": {"bar": "missed, with an error in a change of 4.1% among films, against a bar of 3.5% and 19% for predicting no change", "least_change_taken_as_resolved": "7%"}, "dielectric constant κ": {"bar": "missed, with an error in a change of 37% (45% among films), against a bar of 15% and 90% for predicting no change", "least_change_taken_as_resolved": "57%"}, "Tauc gap": {"bar": "missed, with an error in a change of 23%, against a bar of 9% and 39% for predicting no change", "least_change_taken_as_resolved": "26%"}, "mean bond length": {"bar": "missed, with an error in a change of 2.7% among films, against a bar of 2% and 22% for predicting no change", "least_change_taken_as_resolved": "4%"}, "mean coordination number": {"bar": "missed, with an error in a change of 13% (15% among films), against a bar of 10% and 69% for predicting no change", "least_change_taken_as_resolved": "17%"}}}, "density_g_per_cm3": {"mean": 2.727, "standard_error": 0.044, "cells": 6}, "youngs_modulus_gpa": {"mean": 113.418, "standard_error": 5.53, "cells": 5}, "refractive_index": {"mean": 1.606, "standard_error": 0.013, "cells": 4}, "static_dielectric_constant": {"mean": 6.454, "standard_error": 0.351, "cells": 4}, "tauc_gap_ev": {"mean": 6.562, "standard_error": 0.091, "cells": 4}, "mean_coordination": {"mean": 4.104, "standard_error": 0.025, "cells": 6}, "mean_bond_length_angstrom": {"mean": 1.691, "standard_error": 0.005, "cells": 6}, "formation_energy_ev_per_atom": {"mean": -2.939, "standard_error": 0.005, "cells": 6}, "reuss_lower_bound_on_youngs_modulus_gpa": 104.893, "neighbours": {"Al": {"O": {"number": 4.704, "median_distance_angstrom": 1.819}}, "B": {"O": {"number": 3.128, "median_distance_angstrom": 1.385}}, "O": {"Al": {"number": 1.825, "median_distance_angstrom": 1.819}, "B": {"number": 0.735, "median_distance_angstrom": 1.385}, "Si": {"number": 0.131, "median_distance_angstrom": 1.627}}, "Si": {"O": {"number": 4.0, "median_distance_angstrom": 1.627}}}, "spectrum": {"note": "Near and below the gap it includes the defect states that so fast a quench leaves.", "photon_energy_ev": [5.6, 6.1, 6.6, 7.1, 7.6, 8.1, 8.6, 9.1, 9.6], "epsilon_2": [0.0, 0.003, 0.023, 0.081, 0.214, 0.375, 0.619, 0.945, 1.438]}, "notes_on_the_results": {"remarks": ["Cell 5 gave no elastic constants. They came out unstable, which this method's noise can cause.", "HSE06's highest filled and lowest empty levels at Γ, which may be a defect's, lie 6.10, 5.92, 6.28, 6.09 eV apart in the cells. It puts the six levels on each side of the gap 1.17 eV further apart, on average, than r²SCAN does.", "Tauc's line is fitted to the cells' mean r²SCAN spectrum of independent electrons, raised by that much, where α is 30,000 to 200,000 cm⁻¹. α first reaches 10,000 cm⁻¹ at 6.95 eV and 100,000 cm⁻¹ at 8.25 eV.", "The cells' own indices are 1.581, 1.615, 1.638, 1.588, and those cells' mean density is 2.752 g/cm³."]}, "run_times": ["melt and quench on the learned potential PET-MAD-S 1.6 (with VASP's single points, to correct its pressure), 6 runs (101 atoms): 4,392 to 6,359 s each on 4 vCPUs (AMD EPYC, Intel Xeon).", "r²SCAN+rVV10 relaxation in VASP, 6 runs (101 atoms): 301 to 539 s each on 16 vCPUs (AMD EPYC).", "r²SCAN response to a field in VASP, 4 runs (101 atoms): 494 to 2,013 s each on 16 vCPUs (AMD EPYC, Intel Xeon).", "r²SCAN+rVV10 force constants in VASP, 4 runs (101 atoms): 477 to 729 s each on 16 vCPUs (AMD EPYC, Intel Xeon).", "r²SCAN+rVV10 elastic constants in VASP, 5 runs (101 atoms): 563 to 882 s each on 16 vCPUs (AMD EPYC, Intel Xeon).", "HSE06 levels in VASP, 4 runs (101 atoms): 76 to 131 s each on 16 vCPUs (AMD EPYC, Intel Xeon).", "r²SCAN optical spectrum in VASP, 4 runs (101 atoms): 408 to 486 s each on 16 vCPUs (AMD EPYC).", "r²SCAN+rVV10 elastic constants in VASP, with no result: 688 s on 16 vCPUs (Intel Xeon)."]}